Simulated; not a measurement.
{"formula": "CaPdSi2", "space_group": "Cmcm", "property": "Bader charges", "method": {"name": "r²SCAN, with Bader's analysis of the density", "program": "our DFT code", "known_error": "In our tests on over 100 crystals, our DFT code's and VASP's mean charges of an element differed by 0.01 e in the median, and by about 0.3 e at most, in perchlorates, where our DFT code's match a calculation with all the electrons."}, "notes": ["Sites are numbered by element in the order of the structure's list, and are given only where an element's atoms differ by 0.05 e or more.", "A Bader charge is not an oxidation state: in a salt it's usually smaller, and in an alloy it also counts how the atoms share the space.", "Our own script averages the atoms' charges, and gives any maximum of the density on a bond between two like atoms of a non-metal or metalloid to those atoms.", "Electrons between the atoms, as in an electride, count as an atom's unless the density has a maximum there."], "caution": "The crystal's structure or ground state is in some doubt; see the notes after the results.", "values": {"mean_charges_e": {"Ca": 1.4, "Pd": -1.23, "Si": -0.09}, "charges_of_unlike_sites_e": {"Si1": -0.57, "Si2": 0.4}, "mean_basin_volumes_Å3": {"Ca": 13.4, "Pd": 22.0, "Si": 19.4}}, "structure": {"cell": {"a": 4.203, "b": 17.863, "c": 3.949}, "sites": [["Ca", "4c", 0, 0.1041, 0.25], ["Pd", "4c", 0, 0.3268, 0.25], ["Si", "4c", 0, 0.4628, 0.25], ["Si", "4c", 0, 0.7524, 0.25]], "relaxed_in": "r²SCAN", "starting_structure": "a calculated one from the Open Quantum Materials Database"}, "ground_state": {"method": "r²SCAN", "program": "our DFT code", "energy_above_hull_meV_per_atom": 43, "magnetic_order": "none"}, "notes_on_the_results": {"notes": ["The remaining notes are on the crystal's structure and ground state.", "Learned potentials relaxed some other structures of this formula and put them higher, and DFT didn't calculate them, so one may still be lower."]}, "run_times": {"this_property": ["Our DFT code, r²SCAN single point with Bader charges (8 atoms, 576 k-points): 25 s on 4 vCPUs (AMD EPYC)."]}}